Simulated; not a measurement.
{"formula": "C6H15NO8", "space_group": "P2_1", "property": "piezoelectric response", "method": {"name": "r²SCAN+rVV10, from the Berry phases and stresses of strained cells, the Born charges and the vibrations at Γ, at 0 K, with the response to a field in r²SCAN", "program": "dft", "known_error": "In our tests of r²SCAN on three crystals like wurtzite, d₃₃ was 2 to 20% from the measured one, and a soft crystal's coefficients, or those whose electrons' and atoms' parts largely cancel, can be much further off."}, "notes": ["The H nuclei's zero-point motion is left out, and can change the response greatly where a hydrogen bond is short or a group of atoms turns easily.", "The coefficients are the independent ones of one domain, in Voigt's notation, with x along a and y in the plane of a and b. e is for a held strain, and d for a free crystal. Both change sign in the inverted crystal.", "The remaining notes are on the crystal's structure and ground state.", "The gap in r²SCAN+rVV10 is typically 20 to 30% too narrow, by our tests."], "caution": "Some of these results are doubtful; see the notes after them.", "values": {"largest_longitudinal_e_C_per_m2": 0.73, "largest_longitudinal_d_pC_per_N": 9.0, "largest_shear_d_pC_per_N": null, "size_of_hydrostatic_d_pC_per_N": 9.5, "largest_longitudinal_g_mV_m_per_N": 180, "largest_thickness_coupling_k2_percent": 11.7, "largest_shear_thickness_coupling_k2_percent": null, "largest_clamped_film_e31f_C_per_m2": 0.12, "largest_harvesting_figure_GPa": 0.37, "e_C_per_m2": {"e14": -0.05, "e16": 0.03, "e21": 0.13, "e22": 0.73, "e23": 0.19, "e25": -0.02, "e34": 0.09, "e36": 0.01}, "d_pC_per_N": null, "elastic_constants_GPa": {"C11": 29.4, "C12": 20.6, "C13": 14.8, "C22": 84.1, "C23": 12.3, "C33": 28.8, "C44": 11.7, "C55": 6.3, "C66": 8.7, "C15": -1.8, "C25": -2.4, "C35": 1.6, "C46": 1.8}}, "structure": {"cell": {"a": 7.382, "b": 7.473, "c": 8.617, "beta": 92.51}, "sites": [["C", "2a", 0.1552, 0, 0.3379], ["C", "2a", 0.2048, 0.1892, 0.2868], ["C", "2a", 0.2917, 0.71, 0.4223], ["C", "2a", 0.2959, 0.6433, 0.9377], ["C", "2a", 0.334, 0.9024, 0.3793], ["C", "2a", 0.3259, 0.8352, 0.8891], ["H", "2a", 0.0552, 0.3545, 0.7391], ["H", "2a", 0.0133, 0.6359, 0.9548], ["H", "2a", 0.0755, 0.0111, 0.4417], ["H", "2a", 0.1252, 0.7165, 0.1127], ["H", "2a", 0.1277, 0.4953, 0.0768], ["H", "2a", 0.1889, 0.8223, 0.6884], ["H", "2a", 0.2457, 0.2467, 0.582], ["H", "2a", 0.2243, 0.116, 0.7263], ["H", "2a", 0.2849, 0.5557, 0.837], ["H", "2a", 0.3145, 0.4579, 0.3576], ["H", "2a", 0.3257, 0.9233, 0.9901], ["H", "2a", 0.3964, 0.9658, 0.4838], ["H", "2a", 0.4107, 0.6004, 0.0122], ["H", "2a", 0.4601, 0.8414, 0.8395], ["H", "2a", 0.4488, 0.3438, 0.7339], ["O", "2a", 0.0552, 0.9098, 0.2187], ["O", "2a", 0.1746, 0.2408, 0.1516], ["O", "2a", 0.189, 0.9002, 0.7809], ["O", "2a", 0.2081, 0.6739, 0.539], ["O", "2a", 0.2355, 0.2433, 0.6962], ["O", "2a", 0.2807, 0.283, 0.3958], ["O", "2a", 0.3485, 0.5922, 0.3251], ["O", "2a", 0.442, 0.9179, 0.2506], ["N", "2a", 0.1291, 0.6203, 0.0266]], "relaxed_in": "r²SCAN+rVV10", "starting_structure": "a measured one from the Crystallography Open Database"}, "ground_state": {"method": "r²SCAN+rVV10", "program": "dft", "energy_above_hull_meV_per_atom": 132, "magnetic_order": "none"}, "notes_on_the_results": {"notes": ["Strain coefficients, for a free crystal, as calculated but too unsure to count: d₁₄ = −5.2, d₁₆ = 4.9, d₂₁ = −4.8, d₂₂ = 9.0, d₂₃ = 5.3, d₂₅ = −2.6, d₃₄ = 7.3 and d₃₆ = 0.1 pC/N.", "The longitudinal e is largest in size along b, at +0.73 C/m². Of that, +0.09 comes from the electrons with the atoms held, and +0.64 from the atoms' shifts.", "A plate's most nearly longitudinal thickness vibration has a coupling k² of up to 11.7%, with the plate's normal along b. Along it, the static permittivity with the cell held is 5.3, and the stiffness against stretching is 84 GPa. A shear thickness vibration's k² is too unsure to count as a result, since a small error in the forces would change it by more than a quarter.", "In a film that its substrate holds in the plane, the transverse coefficient e₃₁,f, which is the charge on its faces for a stretch in the plane, is up to 0.12 C/m² in size, with the film's normal along (x, y, z) = (0.84, 0.43, 0.33). With that normal, e₃₁,f is +0.12 C/m² for a stretch along (x, y, z) = (−0.14, 0.76, −0.63), against +0.02 for one across that. Of the +0.12, +0.05 comes from the electrons with the atoms held, and +0.07 from the atoms' shifts, to which the vibration at 193 cm⁻¹ (57% O, 16% N, 14% C and 13% H, by kinetic energy) gives +0.08. The harvesting figure e₃₁,f²/ε is up to 0.37 GPa, with the normal along (x, y, z) = (0.87, 0.39, 0.30), where the film's relative permittivity is 4.2.", "The strain coefficients d are too unsure to count one by one, since together they would change by more than a quarter with C₁₁, C₂₂, … C₆₆ each 1 GPa stiffer and the vibrations stiffer by their likely error. Most of that change comes from the vibrations, the lowest of which is at 53 cm⁻¹. So stiffened, the largest shear coefficient would be 7.4 pC/N. The largest longitudinal d is less sensitive, and is 9.0 pC/N in size, with the field along b. A plate's largest voltage coefficient g is less sensitive, and is 180 mV m/N in size, with the field along (x, y, z) = (−0.18, 0.78, 0.60). The hydrostatic coefficient, which is the polarisation that an equal pressure on all sides gives, is less sensitive, and is 9.5 pC/N in size. The least principal strain coefficient for a field along the polar axis is too unsure to count as a result, since a small error in the forces would change it by more than a quarter.", "Those oversensitive figures came out as follows: the shear k² 2.4%, the largest shear coefficient 10.9 pC/N and the least principal strain coefficient −5.0 pC/N.", "The remaining notes are on the crystal's structure and ground state.", "Its volume ends 5% smaller than in the measured structure from which it began. The calculation leaves out thermal and zero-point expansion."]}, "run_times": {"this_property": ["r²SCAN+rVV10 finite-difference Γ-point phonons with their ground state (60 atoms, 3×3×3 k-mesh): 31 min on 16 vCPUs (Intel Xeon).", "r²SCAN DFPT permittivity and Born charges with their ground state (60 atoms, 3×3×3 k-mesh, further k-points of its own for the field's response): 32 s on 16 vCPUs (Intel Xeon).", "r²SCAN+rVV10 single point with Berry-phase polarisation, 9 runs (60 atoms, 48 k-points): 7 to 37 s each on 16 vCPUs, summing to 3.5 min.", "Together these used 9.4 vCPU-hours."]}}